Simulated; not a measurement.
{"formula": "ScInW2O8", "space_group": "P-3m1", "property": "surface energy and band edges", "of": {"face": "(0 1 -1 2)", "termination": "O, with O at 0.93 Å beneath it as cut"}, "method": {"name": "r²SCAN+U (U = 3 eV on W) on a slab, with HSE06 for the band edges that are marked so", "program": "dft", "known_error": "In our tests on ten faces, ionisation energies were on average 0.4 eV off in HSE06 and 0.8 in r²SCAN, and up to 1.1 and 1.7 too low (MgO), and seven faces' affinities 0.3 and 0.4 eV off on average, and up to 0.9 and 1.2; the surface energy is untested. No slab in those tests had a U."}, "notes": ["The cut isn't flat, but goes round some atoms.", "With a U, the d or f electrons at a face may have several states, and no other was sought.", "The slab is bare and stoichiometric. A learned potential (PET-OMat) chose its cut and starting positions, from which r²SCAN+U relaxed it, with its middle held. A reconstruction may have been missed.", "The values leave out spin–orbit coupling.", "The remaining notes are on the crystal's structure and ground state.", "In our tests on oxides, the gap in r²SCAN with a U missed measured ones by 0.5 eV on average, and was about as often too wide as too narrow."], "caution": "Some of these results are doubtful; see the notes after them.", "structure": {"cell": {"a": 5.839, "c": 7.306}, "sites": [["Sc", "1a", 0, 0, 0], ["In", "1b", 0, 0, 0.5], ["W", "2d", "1/3", "2/3", 0.2492], ["O", "2d", "1/3", "2/3", 0.4872], ["O", "6i", 0.1653, 0.8347, 0.1712]], "relaxed_in": "r²SCAN+U (U = 3 eV on W)", "starting_structure": "a calculated one from the Open Quantum Materials Database", "slab": {"atoms": 72, "thickness_A": 17.8, "surface_cell": {"a": 5.84, "b": 12.48, "gamma": 90.0}}}, "values": {"surface_energy_J_per_m2": 0.29, "ionisation_energy_eV": 7.09, "electron_affinity_eV": 3.45, "ionisation_energy_hse06_eV": 7.5, "electron_affinity_hse06_eV": 3.15, "gap_at_face_eV": 3.64, "tensile_surface_stress_averaged_over_directions_N_per_m": 0.2, "outer_atoms_move_out_from_slab_middle_A": {"O": -0.15}}, "ground_state": {"method": "r²SCAN+U", "program": "dft", "energy_above_hull_meV_per_atom": 103, "magnetic_order": "none"}, "notes_on_the_results": {"notes": ["The surface stress isn't converged with thickness: a thinner slab gives 0.4 N/m.", "The cut breaks 5.5 In–O (2.93 Å) and 2.7 Sc–O (2.09 Å) bonds per nm², besides 5.5 In–O (3.37 Å) contacts, for the two new faces together."]}, "run_times": {"this_property": ["The learned potential PET-OMat, first guess at the structure, which DFT may not use (12 atoms): 14 s on 4 vCPUs (AMD EPYC).", "The learned potential PET-OMat, screening and relaxations of candidate slabs, 3 runs (at most 128 atoms): from 2.0 min (1 face) to 17 min (12 faces) on 16 vCPUs (AMD EPYC), summing to 23 min.", "r²SCAN+U relaxation in a fixed cell, 7 runs (6 k-points, cell with vacuum): from 30 s (48 atoms, 6 steps) to 89 s (72 atoms, 10 steps) on 16 vCPUs (AMD EPYC), summing to 5.9 min.", "r²SCAN+U single point, 8 runs (cell with vacuum): from 20 s (48 atoms, 6 k-points) to 44 s (72 atoms, 8 k-points) on 16 vCPUs (AMD EPYC), summing to 3.6 min.", "r²SCAN+U single point, 5 runs: from 11 s (12 atoms, 72 k-points) to 35 s (48 atoms, 3 k-points, cell with vacuum) on 4 vCPUs (AMD EPYC), summing to 1.8 min.", "r²SCAN+U single point with band energies, 3 runs (72 atoms, 8 k-points, bands at 18 k-points, cell with vacuum): 64 to 84 s each on 16 vCPUs (AMD EPYC), summing to 3.8 min.", "r²SCAN+U single point with band energies (12 atoms, 36 k-points, bands at 1 k-point): 8 s on 4 vCPUs (AMD EPYC).", "HSE06 single point with band energies (12 atoms, 36 k-points, bands at 3 k-points): 17 s on 16 vCPUs (AMD EPYC).", "HSE06 single point, 3 runs (48 atoms, cell with vacuum): from 44 s (3 k-points) to 77 s (6 k-points) on 16 vCPUs (AMD EPYC), summing to 2.8 min.", "Together these used 11 vCPU-hours.", "These runs were for 4 cuts of its faces together."]}}